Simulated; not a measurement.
{"formula": "BiCoRuO6", "space_group": "P312", "property": "magnetocrystalline anisotropy and orbital moments", "method": {"name": "r²SCAN with spin–orbit coupling, by second variation with a local stand-in for r²SCAN's exchange–correlation kernel in the spins' response", "program": "dft", "known_error": "On 20 ferromagnetic metals in our tests, given their measured structures and orders, it had the measured easy direction for 15 and the anisotropy constant within a factor of two for 10, but another order can reverse its sign."}, "notes": ["These values belong to the calculated collinear order, which may well not be the real one, and another order would have others.", "The finest k-mesh has 4,096 points, with 68 empty bands and a smearing of 0.1 eV.", "The remaining notes are on the crystal's structure and ground state.", "The magnetic orders were compared without spin–orbit coupling, which is strong on Ru, and can change which is lowest.", "r²SCAN+U can choose the wrong magnetic order, or give one to a crystal that really has none."], "caution": "The crystal's structure or ground state is in some doubt; see the notes after the results.", "values": {"anisotropy_constant_MJ_per_m3": null}, "structure": {"cell": {"a": 5.029, "c": 4.772}, "sites": [["Bi", "1a", 0, 0, 0], ["Co", "1d", "1/3", "2/3", 0.5], ["Ru", "1f", "2/3", "1/3", 0.5], ["O", "6l", 0.0054, 0.3737, 0.2796]], "relaxed_in": "r²SCAN+U (U = 2.3 eV on Co)", "starting_structure": "a calculated one from the Alexandria database"}, "ground_state": {"method": "r²SCAN+U", "program": "dft", "energy_above_hull_meV_per_atom": 9, "magnetic_order": "ferromagnetic"}, "notes_on_the_results": {"notes": ["None of the figures below is given as a value, since it is an oxide or a halide that comes out as a metal, which is often false and then spoils the anisotropy.", "Spin–orbit coupling is added to the collinear state by second variation. In r²SCAN the spin moments within atomic spheres are Co −0.13, Ru 1.26, O 0.07 μB. This calculation leaves out the U, so its moments and gap differ from the ground state's. The net spin moment gives μ₀M = 0.23 T.", "The spins come out lying in the plane at right angles to c. Along c they cost 0.309 meV per magnetic atom more, so K = −0.47 MJ/m³, to within about 0.14 from the k-points and their smearing.", "Orbital moments within atomic spheres, in second variation, with the spins along c and then along [1 −1 0], and positive where parallel to the atom's spin: Bi 0.003 and 0.004; Co 0.015 and 0.027; Ru −0.022 and −0.028 μB.", "The remaining notes are on the crystal's structure and ground state.", "The crystal comes out as a metal with its U, which suits insulators: a U favours moments, and an order of charges or orbitals that would open a gap can be missed."]}, "run_times": {"this_property": ["r²SCAN single point with force-theorem magnetic anisotropy, 2 runs (9 atoms, 8×8×8 k-mesh, spin-polarised): 41 s and 1.7 min (16×16×16 k-mesh for the non-self-consistent bands) on 16 vCPUs (AMD EPYC).", "pymatgen, Ewald sums of magnetic dipoles: 1 s on 4 vCPUs (AMD EPYC).", "Together these used 38 vCPU-minutes."]}}